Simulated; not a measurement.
{"formula": "CuRhO3", "space_group": "Cmmm", "property": "relaxed structure and formation energy", "method": {"name": "r²SCAN+U (U = 3 eV on Cu)", "program": "dft", "known_error": "On oxides, oxysalts and halides of mono- and divalent Cu in our tests, each left out of the fit of its elements' energies, it missed measured formation enthalpies by 0.02 eV per atom on average. Its competing phases and elements may have used any of our builds. Put on one zero, their energies agreed within 0.13 meV per atom in nine of ten, but about one magnetic run in fifty ended in another state."}, "notes": ["A learned potential took the relaxation's first steps, and DFT finished it. No distortion of lower symmetry was looked for, except any that an order of spins or orbitals brings, so the crystal may be unstable against one.", "The hull is built from a list of measured and predicted phases of these elements, in the same method. Most of those were relaxed by a learned potential and then loosely by DFT, which in a few left the potential's cell as it was.", "The energies of the metals with a U, and of O₂, F₂ and Cl₂, each have a shift that is fitted to measured formation enthalpies.", "The states at the Fermi level are averaged over about 0.1 eV.", "A label such as Cu1 counts that element's sites, in the structure's order.", "The formation energy is relative to Cu's fitted energy, fcc Rh and O₂'s fitted energy.", "Our list of phases has no other structure of this formula, so none was compared.", "r²SCAN+U can choose the wrong magnetic order, or give one to a crystal that really has none."], "caution": "Some of these results are doubtful; see the notes after them.", "structure": {"cell": {"a": 7.063, "b": 9.673, "c": 3.053}, "sites": [["Cu", "2a", 0, 0, 0], ["Cu", "2b", 0.5, 0, 0], ["Rh", "4f", 0.25, 0.25, 0.5], ["O", "4j", 0, 0.1423, 0.5], ["O", "8p", 0.1889, 0.3697, 0]], "relaxed_in": "r²SCAN+U (U = 3 eV on Cu)", "before_relaxation": {"source": "a calculated one from the Alexandria database", "space_group": "Cmmm", "cell": {"a": 7.084, "b": 9.803, "c": 3.112}, "sites": [["Cu", "2a", 0, 0, 0], ["Cu", "2b", 0.5, 0, 0], ["Rh", "4f", 0.25, 0.25, 0.5], ["O", "4j", 0, 0.1389, 0.5], ["O", "8p", 0.1914, 0.3707, 0]]}}, "values": {"formation_energy_eV_per_atom": -0.888, "energy_above_hull_meV_per_atom": 70, "band_gap_eV": 0.0, "states_at_fermi_level_per_eV_per_atom": 0.5, "unenhanced_sommerfeld_coefficient_mJ_per_K2_per_mol_of_atoms": 1.17, "density_g_per_cm3": 6.83, "volume_Å3_per_atom": 10.43, "magnetic_order": "ferrimagnetic", "kind_of_order_is_decided_in_this_method": false, "net_moment_μB_per_formula_unit": 0.0, "dimensions_of_bonding": 3, "is_polar": false, "nearest_neighbours_Å": {"Cu–O": 1.84, "Rh–O": 1.96}, "neighbours": {"Cu1": "8 O (4 at 2.06 and 4 at 2.53 Å)", "Cu2": "4 O at 1.84 Å [CuO₄ square, angles 87 to 93°]", "Rh": "6 O (4 at 1.96 and 2 at 2.05 Å) [RhO₆ octahedron, angles 78 to 102°]", "O1": "2 Rh at 2.05 Å and 2 Cu at 2.06 Å", "O2": "2 Cu at 1.84 and 2.53 Å and 2 Rh at 1.96 Å"}, "shortest_distances_of_other_pairs_Å": {"Cu–Cu": 3.05, "Rh–Rh": 3.05, "Cu–Rh": 3.36}, "lowest_mixture_of_other_formulas": [{"formula": "RhO2", "space_group": "P4_2/mnm", "share_of_atoms": 0.6, "formation_energy_eV_per_atom": -1.055, "structure_is_from": "the Materials Project"}, {"formula": "CuO", "space_group": "C2/c", "share_of_atoms": 0.4, "formation_energy_eV_per_atom": -0.813, "structure_is_from": "the Materials Project"}], "energy_above_that_mixture_meV_per_atom": 70}, "notes_on_the_results": {"notes": ["Another order lies about as low in the rougher runs, and the net moment is small, so the kind of order isn't decided.", "Through its 8 O, Cu1 shares edges with 4 Cu and 8 Rh. Through its 4 O, Cu2 shares edges with 2 Cu, and corners with 8 Rh. Through its 6 O, Rh shares edges with 4 Cu and 2 Rh, and corners with 4 Cu and 2 Rh (Rh–O–Rh 119°).", "Occupations of the d shells' natural orbitals, out of 1 for each spin, with U = 3 eV on Cu: Cu1, majority 1.00 × 2, 0.99 × 2, 0.98 and minority 1.00 × 2, 0.99 × 2, 0.36; Cu2, majority 0.99 × 3, 0.97, 0.81 and minority 0.99 × 3, 0.97, 0.60.", "The electrons with a U may settle in several states, and this is the lowest that a search found in this cell.", "The crystal comes out as a metal with its U, which suits insulators: a U favours moments, and an order of charges or orbitals that would open a gap can be missed."]}, "run_times": {"relaxation_and_ground_state": ["The learned potential PET-MAD, first guess at the structure, which DFT may not use (10 atoms): 15 s on 4 vCPUs (AMD EPYC).", "r²SCAN+U single point, 11 runs (10 atoms): from 8 s (54 k-points, spin-polarised, light settings) to 20 s (288 k-points, spin-polarised, light settings) on 4 vCPUs (AMD EPYC), summing to 2.6 min.", "r²SCAN+U single point, 17 runs (spin-polarised): from 8 s (20 atoms, 144 k-points, light settings) to 28 s (40 atoms, 72 k-points, light settings) on 16 vCPUs (AMD EPYC), summing to 4.1 min.", "r²SCAN+U search for the lowest filling of the orbitals, 2 runs (10 atoms, 45 k-points, spin-polarised, light settings): 10 to 38 s each on 4 vCPUs (AMD EPYC).", "r²SCAN+U relaxation, 2 runs (10 atoms, 384 k-points, spin-polarised): 19 s (5 steps) and 20 s (6 steps) on 16 vCPUs (AMD EPYC).", "r²SCAN+U single point with band energies, 3 runs (10 atoms, 784 k-points, spin-polarised): from 14 s (bands at 13 k-points) to 24 s (bands at 353 k-points) on 16 vCPUs (AMD EPYC), summing to 54 s.", "Together these used 1.7 vCPU-hours."]}}